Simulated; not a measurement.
{"material": "amorphous SiO₂/largely crystalline HfO₂ with an oxide layer of 75% Mg and 25% Ca", "family": "dipole layers between amorphous silica and largely crystalline hafnia", "design": {"dopant": "Mg", "codopant": "Ca", "share": 25}, "added_cations_1e14_per_cm2": {"Ca": 1.81, "Mg": 5.44}, "method": "Learned potentials made this structure. NEP89 quenched the two films, and PET-MAD relaxed them, and then, with every mass set to 25 u, melted the middle of the stack at 5000 K, held it at 3200 K for 4.5 ps, cooled it to 1400 K in 9 ps and then to 100 K, and relaxed it. r²SCAN at 500 eV (PAW, Γ point, dipole correction) then relaxed it for up to 12 steps, towards 0.12 eV/Å. Atoms tagged 0 stayed where the potentials put them, and those tagged 2 moved as one body. The undoped stacks' and crystalline oxides' values were calculated beforehand in the DFT code, with the same PAW files. A threshold shift is the vacuum step of a blank, which is the same stack with a layer of HfO₂, less this stack's.", "check_against_measurements": "This method missed its check: for six elements, differences between mean shifts were 0.32 V off, where 0.25 was allowed and predicting no change gives 0.44. That supports a large change's direction, and not its size. The other quantities are unchecked. No measured shift was compared for Ca.", "limits": "There is no silicon channel, gate metal or fixed charge, and the layer was put at the interface by hand. The potentials have no explicit long-range electrostatics. PET-MAD's energies favour large dipoles more than r²SCAN's do, so it probably exaggerates differences between layers. The slab's free faces can set its gap. The melt's height is fixed by an assumed volume for each oxide, which the added thickness mostly repeats.", "note": "This is one small glass. Its step scatters from glass to glass by 0.6 to 1.2 V, depending on the layer, so only the mean of many is a prediction. A state's shares are as the DFT code divides it among the atoms, and another division would give other shares.", "zero_of_the_shifts": "The blank only adds HfO₂ to HfO₂, which should shift nothing, yet its vacuum step lies 0.26 ± 0.05 V from that of the stack with no layer, for an unknown cause. So the zero of these shifts is unsure by about that much, and those from the blank were mostly more negative than the measured ones.", "threshold_shift_of_all_cells_V": {"mean": -0.391, "standard_error": 0.074, "cells": 128, "mean_from_the_stack_with_no_layer": -0.126}, "r2SCAN": {"vacuum_step_hafnia_less_silica_eV": -1.861, "slab_gap_eV": 3.999, "highest_filled_state_shares": {"Si": 0.04, "O": 0.94, "Hf": 0.01, "Mg": 0.01, "Ca": 0.0}, "lowest_empty_state_shares": {"Si": 0.01, "O": 0.44, "Hf": 0.53, "Mg": 0.01, "Ca": 0.0}, "threshold_shift_V": 0.083, "largest_force_left_eV_per_angstrom": 0.26, "dopants": {"Ca": {"effective_coordination_number": 4.65, "oxygen_bond_angstrom": 2.367, "share_of_its_oxygens_on_Si": 0.5, "share_of_its_oxygens_on_Hf": 0.6}, "Mg": {"effective_coordination_number": 4.08, "oxygen_bond_angstrom": 1.991, "share_of_its_oxygens_on_Si": 0.45, "share_of_its_oxygens_on_Hf": 0.65}}, "Si_O_Si_bridges": 41, "oxygens_on_one_Si": 14, "O_O_bonds": 0}, "structure_from_the_learned_potentials": {"cell_angstrom": [10.5, 10.5, 28.0], "elements": "Si O O Si O O O O O O O O O O Si O O O O Si O Si O Si O O O Si O O Si O Si Si O O O O O Si O O Si Si Si Si Si O O O O O O Si Si O O O Si Si Si Si O O O O O O Si Si O O O O O Hf O O Hf Hf O O O Hf Hf O Hf O Hf O O Hf O O O O O O O O O O Hf Hf O Hf O Hf Hf Hf O O Hf O O O O O O O O Hf O O O O O O Hf O O Hf O Hf Hf O Hf O Hf Hf Hf O O O Mg O Mg O Mg Ca Ca Mg O O O O O Mg O Mg", "tags": "0110000011001011011111110101001001100110111010111110011011000011000001101222211212122212221112222212212111211111211122111211212112221111222121221111111111111111", "positions_angstrom": [[5.218, 5.362, 7.86], [3.364, 4.795, 15.737], [9.578, 4.05, 9.788], [4.324, 3.213, 5.971], [1.137, 1.319, 5.787], [6.629, 0.207, 5.989], [0.399, 10.289, 7.941], [4.559, 6.758, 7.301], [3.64, 3.246, 9.883], [0.474, 8.416, 12.959], [2.836, 3.386, 5.329], [2.194, 7.564, 6.517], [0.805, 8.634, 9.996], [7.838, 1.337, 8.107], [2.377, 2.474, 9.15], [9.022, 6.547, 9.548], [4.456, 1.588, 6.1], [8.897, 9.567, 9.25], [5.326, 7.438, 10.644], [9.041, 2.908, 13.549], [5.519, 5.255, 9.394], [3.98, 10.238, 9.146], [2.855, 0.903, 9.107], [6.648, 1.402, 12.018], [0.028, 6.51, 5.368], [9.13, 7.067, 14.339], [10.154, 7.907, 7.522], [8.598, 6.522, 11.083], [5.563, 3.87, 5.095], [4.366, 4.037, 7.394], [10.183, 2.829, 10.646], [4.326, 9.26, 6.148], [7.028, 4.199, 5.797], [10.03, 5.378, 8.935], [8.54, 7.966, 11.879], [3.38, 8.829, 8.513], [7.637, 2.713, 6.005], [4.376, 9.903, 10.676], [2.322, 10.305, 13.264], [1.472, 2.885, 6.065], [6.163, 6.062, 14.864], [9.904, 6.024, 12.0], [5.725, 5.904, 10.834], [0.607, 7.782, 6.199], [2.256, 5.941, 15.965], [0.201, 0.11, 6.32], [9.744, 7.41, 12.883], [5.908, 2.71, 11.328], [10.01, 3.055, 12.251], [9.901, 2.574, 14.93], [2.886, 7.932, 11.454], [1.792, 2.91, 7.657], [9.182, 0.542, 6.008], [4.397, 3.363, 11.319], [8.309, 0.57, 9.517], [9.522, 5.233, 7.418], [7.902, 1.784, 13.091], [1.238, 2.624, 10.277], [10.381, 8.952, 8.754], [7.81, 1.194, 6.505], [5.103, 0.162, 6.541], [3.623, 8.076, 7.087], [1.073, 5.705, 9.118], [7.183, 0.554, 10.719], [5.194, 0.178, 8.149], [0.514, 9.245, 5.484], [6.644, 5.122, 7.092], [0.252, 3.848, 5.592], [9.777, 5.136, 5.831], [4.417, 8.466, 11.546], [3.619, 2.876, 12.619], [8.309, 4.967, 5.109], [3.826, 9.754, 19.281], [5.422, 8.514, 21.08], [5.423, 5.795, 20.896], [1.925, 7.05, 22.478], [1.924, 5.796, 20.896], [7.159, 1.626, 18.229], [8.84, 5.847, 18.664], [5.42, 1.794, 22.469], [7.094, 9.779, 19.294], [3.67, 0.501, 22.834], [2.049, 10.038, 17.401], [7.171, 9.632, 21.366], [0.172, 4.387, 21.384], [1.919, 3.269, 21.087], [3.734, 8.801, 17.446], [7.168, 2.942, 22.903], [8.919, 1.794, 22.472], [8.922, 3.273, 21.091], [3.738, 8.812, 15.45], [3.901, 3.159, 16.932], [8.863, 4.54, 16.928], [7.171, 8.196, 22.9], [1.915, 0.546, 20.883], [8.926, 5.8, 20.902], [8.918, 0.547, 20.883], [1.924, 8.516, 21.08], [0.122, 4.524, 19.191], [0.17, 2.941, 22.905], [5.42, 0.543, 20.882], [5.497, 4.262, 17.305], [3.672, 4.384, 21.376], [1.771, 0.998, 18.632], [8.39, 7.042, 16.879], [5.576, 5.614, 18.745], [3.673, 8.198, 22.898], [1.603, 5.802, 18.802], [5.489, 0.73, 18.849], [10.47, 3.291, 16.727], [5.433, 10.028, 17.237], [3.568, 4.941, 19.126], [5.423, 7.048, 22.479], [4.511, 2.137, 15.365], [5.2, 7.365, 17.64], [3.835, 1.838, 18.553], [7.168, 0.5, 22.839], [3.675, 5.753, 22.851], [5.622, 0.74, 13.059], [8.826, 9.644, 17.377], [10.243, 1.83, 18.101], [3.673, 9.633, 21.362], [7.263, 4.577, 19.309], [0.098, 7.123, 18.7], [7.173, 5.753, 22.856], [1.997, 6.731, 14.621], [8.923, 8.519, 21.088], [0.212, 10.106, 19.277], [8.791, 0.578, 18.765], [5.422, 3.268, 21.084], [0.18, 5.754, 22.859], [1.918, 1.794, 22.471], [7.228, 7.034, 19.049], [7.014, 8.486, 17.631], [1.891, 8.778, 14.531], [7.014, 8.898, 15.514], [0.174, 9.634, 21.364], [0.167, 0.5, 22.839], [8.925, 7.051, 22.484], [7.998, 5.678, 15.323], [7.172, 4.387, 21.381], [1.047, 5.124, 16.737], [3.67, 2.942, 22.9], [0.177, 8.197, 22.898], [8.98, 8.624, 15.58], [4.972, 8.505, 12.999], [5.488, 7.921, 14.691], [9.489, 1.448, 10.198], [0.293, 8.87, 17.708], [6.293, 0.56, 15.23], [4.86, 4.352, 14.095], [1.941, 7.063, 10.042], [4.718, 4.978, 11.742], [7.232, 5.704, 11.351], [1.885, 2.598, 17.176], [0.378, 8.932, 15.722], [2.536, 7.0, 17.265], [3.729, 1.155, 13.494], [8.196, 4.221, 13.976], [1.557, 9.418, 11.66]]}, "structure_after_r2SCAN": {"cell_angstrom": [10.5, 10.5, 28.0], "elements": "Si O O Si O O O O O O O O O O Si O O O O Si O Si O Si O O O Si O O Si O Si Si O O O O O Si O O Si Si Si Si Si O O O O O O Si Si O O O Si Si Si Si O O O O O O Si Si O O O O O Hf O O Hf Hf O O O Hf Hf O Hf O Hf O O Hf O O O O O O O O O O Hf Hf O Hf O Hf Hf Hf O O Hf O O O O O O O O Hf O O O O O O Hf O O Hf O Hf Hf O Hf O Hf Hf Hf O O O Mg O Mg O Mg Ca Ca Mg O O O O O Mg O Mg", "tags": "0110000011001011011111110101001001100110111010111110011011000011000001101222211212122212221112222212212111211111211122111211212112221111222121221111111111111111", "positions_angstrom": [[5.218, 5.362, 7.86], [3.168, 4.904, 15.527], [9.416, 3.98, 9.734], [4.324, 3.213, 5.971], [1.137, 1.319, 5.787], [6.629, 0.207, 5.989], [0.399, 10.289, 7.941], [4.559, 6.758, 7.301], [3.578, 3.253, 9.866], [0.219, 8.819, 12.781], [2.836, 3.386, 5.329], [2.194, 7.564, 6.517], [0.726, 8.656, 10.051], [7.838, 1.337, 8.107], [2.335, 2.464, 9.136], [8.767, 6.503, 9.435], [4.456, 1.588, 6.1], [8.858, 9.548, 9.195], [4.842, 7.344, 10.465], [8.938, 2.983, 13.452], [5.599, 5.2, 9.38], [3.941, 10.231, 9.111], [2.814, 0.9, 9.091], [6.564, 1.394, 11.981], [0.028, 6.51, 5.368], [8.947, 7.294, 14.113], [10.154, 7.907, 7.522], [8.408, 6.736, 10.956], [5.563, 3.87, 5.095], [4.366, 4.037, 7.394], [10.105, 2.805, 10.591], [4.326, 9.26, 6.148], [7.028, 4.199, 5.797], [9.887, 5.356, 8.966], [8.322, 8.211, 11.672], [3.38, 8.829, 8.513], [7.637, 2.713, 6.005], [4.178, 9.883, 10.68], [2.222, 10.514, 13.177], [1.472, 2.885, 6.065], [6.081, 6.191, 14.768], [9.877, 6.411, 11.797], [5.561, 5.957, 10.777], [0.607, 7.782, 6.199], [2.057, 6.058, 15.718], [0.201, 0.11, 6.32], [9.533, 7.778, 12.695], [5.836, 2.703, 11.29], [9.948, 3.104, 12.188], [9.75, 2.64, 14.846], [2.632, 8.034, 11.773], [1.792, 2.91, 7.657], [9.182, 0.542, 6.008], [4.335, 3.368, 11.292], [8.269, 0.54, 9.502], [9.522, 5.233, 7.418], [7.809, 1.841, 13.046], [1.166, 2.607, 10.239], [10.381, 8.952, 8.754], [7.81, 1.194, 6.505], [5.103, 0.162, 6.541], [3.623, 8.076, 7.087], [0.872, 5.716, 9.386], [7.118, 0.544, 10.691], [5.194, 0.178, 8.149], [0.514, 9.245, 5.484], [6.644, 5.122, 7.092], [0.252, 3.848, 5.592], [9.777, 5.136, 5.831], [4.198, 8.428, 11.505], [3.553, 2.93, 12.602], [8.309, 4.967, 5.109], [3.675, 9.86, 19.053], [5.25, 8.658, 20.849], [5.252, 5.939, 20.664], [1.754, 7.194, 22.246], [1.753, 5.94, 20.664], [6.972, 1.668, 17.835], [8.681, 5.982, 18.447], [5.248, 1.938, 22.238], [6.923, 9.923, 19.069], [3.499, 0.645, 22.602], [1.911, 10.205, 17.191], [7.0, 9.776, 21.135], [0.001, 4.531, 21.152], [1.748, 3.414, 20.856], [3.564, 8.928, 17.193], [6.997, 3.086, 22.672], [8.747, 1.938, 22.24], [8.75, 3.417, 20.859], [3.601, 8.884, 15.207], [3.723, 3.323, 16.792], [8.692, 4.68, 16.732], [6.999, 8.34, 22.668], [1.744, 0.69, 20.651], [8.754, 5.945, 20.671], [8.747, 0.692, 20.652], [1.752, 8.66, 20.848], [-0.043, 4.646, 18.944], [-0.002, 3.085, 22.674], [5.249, 0.688, 20.65], [5.337, 4.419, 17.082], [3.5, 4.528, 21.145], [1.604, 1.14, 18.436], [8.277, 7.188, 16.684], [5.415, 5.763, 18.513], [3.502, 8.342, 22.667], [1.441, 5.929, 18.562], [5.304, 0.836, 18.604], [10.303, 3.434, 16.604], [5.244, 10.137, 17.0], [3.403, 5.054, 18.888], [5.251, 7.192, 22.247], [4.412, 2.254, 15.3], [5.044, 7.506, 17.427], [3.668, 1.976, 18.387], [6.997, 0.644, 22.607], [3.504, 5.897, 22.619], [5.553, 0.753, 13.052], [8.708, 9.772, 17.181], [10.069, 1.975, 17.962], [3.501, 9.777, 21.131], [7.096, 4.714, 19.078], [-0.045, 7.252, 18.512], [7.001, 5.897, 22.625], [1.766, 6.817, 14.359], [8.751, 8.663, 20.857], [0.047, 10.236, 19.059], [8.624, 0.706, 18.537], [5.251, 3.413, 20.853], [0.008, 5.898, 22.628], [1.747, 1.938, 22.239], [7.076, 7.176, 18.839], [6.857, 8.618, 17.424], [1.767, 8.887, 14.27], [6.914, 9.078, 15.354], [0.002, 9.779, 21.133], [-0.004, 0.644, 22.608], [8.753, 7.195, 22.253], [7.919, 5.834, 15.119], [7.0, 4.531, 21.15], [0.848, 5.267, 16.508], [3.498, 3.086, 22.668], [0.005, 8.341, 22.667], [8.882, 8.78, 15.421], [5.091, 8.402, 12.77], [5.42, 8.069, 14.54], [9.457, 1.379, 10.231], [0.173, 8.994, 17.514], [6.326, 0.808, 15.202], [4.797, 4.454, 14.024], [1.305, 6.924, 10.77], [4.642, 4.977, 11.705], [7.054, 5.975, 11.392], [1.711, 2.758, 17.037], [0.302, 8.999, 15.542], [2.377, 7.11, 17.019], [3.674, 1.256, 13.525], [8.128, 4.342, 13.8], [1.514, 9.748, 11.5]]}, "run_times": ["melt and quench of 2 cells with the learned potential PET-MAD, 64 runs (160 atoms): 2,763 to 6,867 s each on 4 vCPUs (AMD EPYC).", "r²SCAN relaxation, 128 runs (160 atoms): 96 to 1,149 s each on 16 vCPUs (AMD EPYC, Intel Xeon).", "HSE06 single point, 4 runs (160 atoms): 396 to 776 s each on 16 vCPUs (AMD EPYC, Intel Xeon)."]}